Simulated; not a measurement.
{"formula": "CsHoZnTe3", "space_group": "Cmcm", "property": "relaxed structure and ground state", "method": {"name": "r²SCAN0", "program": "our DFT code", "in_general": "The crystal is relaxed with density functional theory in our DFT code, a plane-wave PAW code, using r²SCAN0, a hybrid of r²SCAN with a quarter of exact exchange, with spin. DFT starts from a learned potential's guess (PET-MAD or PET-OMat) where that lies near the starting structure, and from the starting structure too where the guess goes far. A few collinear magnetic orders are tried wherever a moment survives, and the relaxation keeps the starting symmetry unless such an order lowers it. All this is at 0 K, for perfectly ordered crystals, without zero-point energy, spin–orbit coupling, a Hubbard U or long-range dispersion forces. Here r²SCAN relaxes each crystal first and searches its magnetic orders. r²SCAN0 then relaxes it again on a coarser k-mesh, and its energy is corrected to the usual mesh by the change that r²SCAN shows between the two. In HSE06, where we tested it, that leaves an error of about 2 meV per atom in an insulator, and up to 20 in a metal. Where both functionals give a crystal no moments and a gap of over 0.15 eV, and r²SCAN shows that the coarser mesh displaces its structure, that is corrected in the same way.", "caveats": ["Here k is in the reciprocal axes of the conventional cell. r²SCAN0 is meant for wide gaps. In our tests, those that it put under 5 eV were 0.8 eV too wide on average.", "Holding 4f in the core can leave false steps in formation energy against La and Lu, which keep it in the valence. We haven't measured them in r²SCAN0. A frozen 4f shell overstates the lanthanides' contraction. In our r²SCAN tests against measured cells, insulators' volumes were typically 2% too large with Pr or Nd and 1 to 2% too small with Dy to Tm, against 0.5% too large with Y, La or Lu.", "Spin–orbit coupling, which is left out, may narrow this gap. In our tests on 257 tellurides, pooled over methods from PBE and r²SCAN to hybrids and G₀W₀, it took 0.2 eV off the gap in the median, and up to 0.6.", "Our PAW files hold the 4f electrons of Ho in the core, as those of a trivalent ion, so its 4f moments and levels are left out unless a method treats that shell by name."]}, "notes": ["Ho is calculated as trivalent, with its 4f electrons held in the core, so their moment and levels are left out. Its PAW file is pslibrary's, regenerated by Quantum ESPRESSO 7.5's atomic code with an added f projector that was set by agreement with VASP.", "Holding 4f in the core can leave false steps in formation energy against La and Lu, which keep it in the valence. We haven't measured them in r²SCAN0. A frozen 4f shell overstates the lanthanides' contraction. In our r²SCAN tests against measured cells, insulators' volumes were typically 2% too large with Pr or Nd and 1 to 2% too small with Dy to Tm, against 0.5% too large with Y, La or Lu."], "structure": {"cell": {"a": 4.399, "b": 17.061, "c": 11.644}, "sites": [["Cs", "4c", 0, 0.2545, 0.25], ["Ho", "4a", 0, 0, 0], ["Zn", "4c", 0, 0.5376, 0.25], ["Te", "4c", 0, 0.9419, 0.25], ["Te", "8f", 0, 0.3812, 0.5579]], "relaxed_in": "r²SCAN0", "starting_structure": "a measured one from the Crystallography Open Database", "before_relaxation": {"space_group": "Cmcm", "cell": {"a": 4.376, "b": 16.721, "c": 11.582}, "sites": [["Cs", "4c", 0, 0.2555, 0.25], ["Ho", "4a", 0, 0, 0], ["Zn", "4c", 0, 0.5397, 0.25], ["Te", "4c", 0, 0.9411, 0.25], ["Te", "8f", 0, 0.3776, 0.556]]}}, "values": {"volume_Å3_per_atom": 36.41, "density_g_per_cm3": 5.67, "formation_energy_eV_per_atom": -1.43, "band_gap_eV": 3.04, "least_direct_gap_eV": 3.04, "magnetic_order_without_4f_moments": "none"}, "measured": ["Measured at 153 K: a = 4.376 Å, b = 16.721 Å and c = 11.582 Å (Yao et al., Inorganic Chemistry, 2004; COD 4312035). The relaxed volume is 3.1% larger. In the measured cell, the relaxed fractional coordinates put every atom within 0.07 Å of its measured place."], "notes_on_the_results": {"notes": ["Relaxed CsHoZnTe₃: space group Cmcm, 12 atoms in the primitive cell, 36.41 Å³ per atom, 5.67 g/cm³", "Neighbours: Cs has 8 Te (2 at 3.88, 4 at 3.90 and 2 at 4.19 Å). Ho has 6 Te (4 at 3.07 and 2 at 3.08 Å) [HoTe₆ octahedron]. Zn has 4 Te (2 at 2.63 and 2 at 2.74 Å) [ZnTe₄ tetrahedron, angles 107 to 116°]. Te1 has 2 Zn at 2.74 Å (107° apart), 2 Ho at 3.08 Å and 2 Cs at 3.88 Å. Te2 has 1 Zn at 2.63 Å, 2 Ho at 3.07 Å and 3 Cs (2 at 3.90 and 1 at 4.19 Å). The shortest Ho–Zn distance is 3.70 Å.", "Formation energy: −1.430 eV per atom, from bcc Cs (space group Im-3m), hcp Ho (space group P6_3/mmc, with weak ferromagnetic 5d moments in r²SCAN0), hcp Zn (space group P6_3/mmc) and trigonal Te (space group P3_121).", "Magnetism: no moments. Ho's 4f moment is left out, since its 4f electrons are held in the core.", "r²SCAN had relaxed the crystal to 36.56 Å³ per atom.", "Band gap (r²SCAN0): 3.04 eV, direct, at Γ. The conduction bands are as low at the zone-boundary point k = (0, 1, 0), to within 0.01 eV. Spin–orbit coupling, which is left out, may narrow this gap. In our tests on 257 tellurides, pooled over methods from PBE and r²SCAN to hybrids and G₀W₀, it took 0.2 eV off the gap in the median, and up to 0.6. On this structure r²SCAN's gap is 1.78 eV, and direct. Here k is in the reciprocal axes of the conventional cell. r²SCAN0 is meant for wide gaps. In our tests, those that it put under 5 eV were 0.8 eV too wide on average."]}, "run_times": {"this_calculation": ["Our DFT code, r²SCAN single point, 3 runs (12 atoms): from 8 s (20 k-points) to 17 s (24 k-points, spin-polarised) on 4 vCPUs (AMD EPYC), summing to 41 s.", "Our DFT code, r²SCAN relaxation (12 atoms, 24 k-points, 6 steps): 19 s on 4 vCPUs (AMD EPYC).", "Our DFT code, r²SCAN relaxation (12 atoms, 120 k-points, 3 steps): 8 s on 16 vCPUs (AMD EPYC).", "Our DFT code, r²SCAN0 relaxation (12 atoms, 20 k-points, 6 steps): 6.4 min on 16 vCPUs (AMD EPYC).", "Our DFT code, r²SCAN single point with band energies (12 atoms, 24 k-points, bands at 48 k-points): 7 s on 16 vCPUs (AMD EPYC).", "Our DFT code, r²SCAN single point with band energies (12 atoms, 24 k-points, bands at 4 k-points): 9 s on 4 vCPUs (AMD EPYC).", "Our DFT code, r²SCAN0 single point with band energies (12 atoms, 24 k-points, bands at 1 k-point): 2.4 min on 16 vCPUs (Intel Xeon).", "Together these used 2.5 vCPU-hours."]}}